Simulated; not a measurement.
{"title": "On MgCl₂(10-14), one Mg atom takes 2 hfac in exchange for the surface's halide", "sort": "ligand exchange", "process": "A model of a step in thermal atomic layer etching. Materials and reagents are varied systematically, so this pair needn't be a known or workable etch.", "surface": "MgCl₂(10-14). The reacting atom is one of the top Mg atoms, chosen for its low coordination. It starts with 5 Cl as neighbours, of which no Cl is terminal.", "notation": "Each energy is that of its equation's right side less the left, so it's negative where energy is released. What isn't in square brackets is a gas. hfac is hexafluoroacetylacetonate.", "series": [{"series": "On chlorides, heavier halides and chlorinated surfaces, a metal atom takes 2 hfac in exchange for the surface's halide", "what_changes": "the surface", "here": "MgCl₂(10-14)"}, {"series": "On the (10-14) face of a dichloride of the CdCl₂ type, a metal atom takes 2 hfac in exchange for the surface's halide", "what_changes": "the compound", "here": "MgCl₂"}, {"series": "On MgCl₂(10-14), one Mg atom takes 2 of an anionic ligand in exchange for the surface's halide", "what_changes": "the ligand", "here": "hfac"}, {"series": "On MgCl₂(10-14), one Mg atom takes one hfac after another", "what_changes": "their number", "here": 2}, {"series": "On chlorides, heavier halides and chlorinated surfaces, a metal atom takes as many hfac as its valence", "what_changes": "the surface", "here": "MgCl₂(10-14)"}], "method": {"slab": "The slab was cut from the crystal, at r²SCAN+rVV10's lattice, as a stoichiometric and nonpolar one whose ending the learned potential PET-MAD chose. Both its sides were relaxed in r²SCAN+rVV10 before its lowest atoms were held. For this record DFT relaxed all but the 18 held atoms of the slab's 72 (Mg₂₄Cl₄₈), in a periodic cell of 13.03 by 13.03 Å at 113° (1.56 nm²) that is 27.5 Å high.", "dft": "Plane-wave PAW DFT in our DFT code, with a cutoff of 570 eV (around which the plane waves fade out), the Γ point alone, Gaussian smearing of 0.02 eV and a dipole correction. Each gas is one molecule in a box, at the same cutoff. Structures were converged on r²SCAN+rVV10's own forces, to 0.03 eV/Å unless a doubt says otherwise, by our optimiser, in which a learned potential only chooses the next point. Each energy is then a single point with a search for lower electronic states, magnetic ones included. The values in HSE06-D3(BJ), rev-vdW-DF2, RPBE and ωB97M-V are such single points on r²SCAN+rVV10's structures, and not those methods' own minima or saddles. RPBE has no dispersion term, so can put a state that dispersion binds, as it does a large adsorbed molecule, far too high.", "search": "Each changed surface was searched with the potential PET-MAD-S 1.6, learned from r²SCAN without spin, with D3(BJ) added, in 144 to 480 relaxations from random starts, short hot dynamics, ligands placed anew and hops of anions. Only forms in which every ligand is whole and bonded to the reacting atom, and no other metal atom has moved by over 1.6 Å, were counted. Those counts include a deeper search, from new starts and with more moves of anions, for the surface with 2 hfac on its Mg atom and 2 Cl fewer and the surface without its Mg atom and 2 Cl. The vacancy was also searched without the limit on moves, which gained 0.1 eV at most. Molecules' shapes and spins were searched with the learned potential OrbMol-v2. DFT relaxed the lowest one or few of each, and its own lowest is given. A lower form may exist.", "crystal": "The bulk crystal is MgCl₂ in the space group R-3m, relaxed in r²SCAN+rVV10, with a 7×7×7 mesh of k-points."}, "known_errors": ["This sort missed our check against the temperatures at which chlorosilanes and TiCl₄ begin to etch fluoride powders, which tests only an order. Over 17 cases, the energy of an atom's whole removal from one flat face in r²SCAN+rVV10 put 28 of 38 like pairs (74%) in the measured order, where the mark was 75% and chance gives 50%. Those cases rest on seven slabs, and no other ligand or sort of surface was tested.", "A search with twice the effort and another seed led DFT to a form of one of the changed surfaces over 0.1 eV lower in 11 of 46 repeated cases (by up to 1.33 eV). Those repeats were made without any deeper search. On halides, slabs with 1.5 to 2.1 times the atoms changed 12 cases' energies by 0.076 eV on average (2.1% of their mean size), and by at most 0.22. VASP, on the same structures and where it found the same total moments, changed 26 cases' energies by 0.035 eV on average (1.3% of their mean size), and by at most 0.18. A finer k-mesh changed 24 cases' energies by 0.007 eV on average (0.2% of their mean size), and by at most 0.08.", "With two or more ligands on the atom, one search alone can miss a far lower form. ", "Molecules and crystals passed our check of the changes between like cases, against measured or tabulated enthalpies, which include the vibrations that these energies lack. r²SCAN+rVV10's mean errors, with their shares of the enthalpies' mean size, were 0.17 eV (5%) for 19 sublimations of halides, 0.10 eV (9%) for 13 gaseous dimers and adducts, 0.31 eV (33%) for 9 gas reactions that each exchange two to four F for Cl (half of it from InF₃ alone) and 0.33 eV (35%) for 4 reactions that form gaseous acetylacetonates. In the first two groups its values mostly lie above the enthalpies. On r²SCAN+rVV10's structures the four shares were 4, 8, 50 and 52% in HSE06-D3(BJ); 11, 10, 39 and 46% in rev-vdW-DF2; 43, 42, 41 and 53% in RPBE; 4, 5, 35 and 24% in ωB97M-V.", "Energies are electronic ones, extrapolated to no smearing, with no zero-point, thermal or entropy terms and no spin–orbit coupling. They hold for this slab and coverage, and the slab's size wasn't varied for this case.", "These are differences between minima. No barrier was calculated, nor any decomposition of the ligands, and each gas is the one written molecule, though some would condense or form larger ones."], "values": [{"quantity": "energy to take up the last ligand from its acid", "definition": "[the surface with 1 hfac on its Mg atom and 1 Cl fewer] + Hhfac → [the surface with 2 hfac on its Mg atom and 2 Cl fewer] + HCl", "eV": {"r²SCAN+rVV10": -0.41, "HSE06-D3(BJ)": -0.18, "rev-vdW-DF2": -0.29, "RPBE": 0.47, "ωB97M-V": -0.39}, "agreement": "The 4 methods with dispersion agree on the sign, and span 0.23 eV, or 56% of r²SCAN+rVV10's value. RPBE, without dispersion, has the opposite sign to r²SCAN+rVV10."}, {"quantity": "energy for the atom to leave with its ligands", "definition": "[the surface with 2 hfac on its Mg atom and 2 Cl fewer] → [the surface without its Mg atom and 2 Cl] + Mg(hfac)₂", "eV": {"r²SCAN+rVV10": 2.31, "HSE06-D3(BJ)": 2.12, "rev-vdW-DF2": 1.91, "RPBE": -0.19, "ωB97M-V": 2.35}, "agreement": "The 4 methods with dispersion agree on the sign, and span 0.44 eV, or 19% of r²SCAN+rVV10's value. RPBE, without dispersion, has the opposite sign to r²SCAN+rVV10."}, {"quantity": "energy for the atom to leave as its plain halide", "definition": "[the starting surface] → [the surface without its Mg atom and 2 Cl] + MgCl₂", "eV": {"r²SCAN+rVV10": 3.39, "HSE06-D3(BJ)": 3.48, "rev-vdW-DF2": 3.07, "RPBE": 1.98, "ωB97M-V": 3.39}, "agreement": "The 4 methods with dispersion agree on the sign, and span 0.41 eV, or 12% of r²SCAN+rVV10's value. RPBE, without dispersion, has the same sign as r²SCAN+rVV10."}, {"quantity": "energy of the whole removal from this site", "definition": "[the starting surface] + 2 Hhfac → [the surface without its Mg atom and 2 Cl] + Mg(hfac)₂ + 2 HCl", "eV": {"r²SCAN+rVV10": 1.91, "HSE06-D3(BJ)": 2.09, "rev-vdW-DF2": 1.7, "RPBE": 0.84, "ωB97M-V": 1.93}, "agreement": "The 4 methods with dispersion agree on the sign, and span 0.39 eV, or 20% of r²SCAN+rVV10's value. RPBE, without dispersion, has the same sign as r²SCAN+rVV10."}, {"quantity": "energy of the whole removal from the bulk crystal", "definition": "[one Mg atom's share of the bulk crystal] + 2 Hhfac → Mg(hfac)₂ + 2 HCl", "eV": {"r²SCAN+rVV10": 1.23, "HSE06-D3(BJ)": 1.4, "rev-vdW-DF2": 1.05, "RPBE": 0.38, "ωB97M-V": 1.24}, "agreement": "The 4 methods with dispersion agree on the sign, and span 0.35 eV, or 28% of r²SCAN+rVV10's value. RPBE, without dispersion, has the same sign as r²SCAN+rVV10."}], "states": {"about": "All of these are r²SCAN+rVV10's, unless a key names another method. An atom's number is its place in the cell, and a bonded neighbour is any atom within about 1.3 times the sum of the covalent radii. A slab's gap and edges are those of the whole thin slab at its k-points, surface states and underside included, so they aren't the material's own. Where a molecule has no bound empty level, its LUMO is a state of its box. The dipole is the whole cell's, and is positive where its positive end is on top. Numbers differ from state to state. Positions are those of the reacting atom, its ligands and their bonded neighbours, or of the atoms around a vacancy, with the vacuum along +z.", "each": [{"state": "the starting surface", "formula": "Mg₂₄Cl₄₈", "bonded_neighbours_Å": {"Mg24": "Cl66 2.39, Cl61 2.39, Cl48 2.44, Cl58 2.56, Cl59 2.56"}, "bonds_that_tie_it_to_the_surface_Å": {"Mg24": [2.39, 2.39, 2.44, 2.56, 2.56]}, "bader_charges_e": {"Mg24": 1.74}, "gap_eV": {"r²SCAN+rVV10": 6.11, "HSE06-D3(BJ)": 6.69}, "band_edges_from_the_vacuum_eV": {"r²SCAN+rVV10": {"highest_filled": -7.84, "lowest_empty": -1.73}, "HSE06-D3(BJ)": {"highest_filled": -8.43, "lowest_empty": -1.74}}, "dipole_e_Å": 0.01, "positions_Å": "Mg24 9.83 1.74 13.87; Cl48 9.98 1.96 11.45; Cl58 9.31 4.24 13.98; Cl59 12.34 2.24 13.98; Cl61 10.53 -0.49 14.39; Cl66 7.51 1.51 14.39"}, {"state": "the surface with 1 hfac on its Mg atom and 1 Cl fewer", "formula": "Mg₂₄C₅HO₂Cl₄₇F₆", "other_starts_relaxed_by_dft_lie_higher_by_eV": [0.01, 0.01, 0.14], "bonded_neighbours_Å": {"Mg24": "O84 2.13, Cl61 2.39, Cl48 2.44, Cl58 2.49, Cl59 2.58"}, "bonds_that_tie_it_to_the_surface_Å": {"Mg24": [2.39, 2.44, 2.49, 2.58]}, "ligands'_bonds_to_metal_atoms_Å": ["hfac: O72–Mg23 2.00, O84–Mg23 2.22, O84–Mg24 2.13"], "rise_from_its_starting_place_Å": 0.14, "bader_charges_e": {"Mg24": 1.75, "O72": -1.25, "O84": -1.35, "sum over the ligands": -0.94}, "gap_eV": {"r²SCAN+rVV10": 3.47, "HSE06-D3(BJ)": 4.33}, "dipole_e_Å": 0.02}, {"state": "the surface with 2 hfac on its Mg atom and 2 Cl fewer", "formula": "Mg₂₄C₁₀H₂O₄Cl₄₆F₁₂", "other_starts_relaxed_by_dft_lie_higher_by_eV": [0.08, 0.08, 0.32], "bonded_neighbours_Å": {"Mg24": "O83 1.97, O85 2.05, O97 2.17, Cl58 2.51, Cl59 2.52, Cl48 2.54"}, "bonds_that_tie_it_to_the_surface_Å": {"Mg24": [2.51, 2.52, 2.54]}, "ligands'_bonds_to_metal_atoms_Å": ["hfac: O71–Mg15 1.95, O83–Mg24 1.97", "hfac: O85–Mg24 2.05, F96–Mg23 2.41, O97–Mg23 2.09, O97–Mg24 2.17"], "rise_from_its_starting_place_Å": 0.37, "bader_charges_e": {"Mg24": 1.77, "O71": -1.31, "O83": -1.3, "O85": -1.25, "O97": -1.33, "sum over the ligands": -1.86}, "gap_eV": {"r²SCAN+rVV10": 2.92, "HSE06-D3(BJ)": 3.77}, "band_edges_from_the_vacuum_eV": {"r²SCAN+rVV10": {"highest_filled": -7.1, "lowest_empty": -4.18}, "HSE06-D3(BJ)": {"highest_filled": -7.58, "lowest_empty": -3.81}}, "dipole_e_Å": 0.03, "positions_Å": "Mg15 13.15 -0.06 14.23; Mg23 6.89 3.87 14.03; Mg24 9.96 2.13 14.24; Cl48 9.94 2.01 11.70; Cl58 9.32 4.54 14.00; Cl59 12.45 2.37 13.93; O71 12.50 0.28 16.04; C72 12.70 0.77 17.17; C73 13.83 0.08 17.96; F74 14.20 0.75 19.07; F75 14.92 -0.05 17.19; F76 13.44 -1.14 18.33; C77 12.02 1.82 17.79; C78 10.95 2.52 17.24; C79 10.39 3.73 18.02; F80 10.69 4.86 17.36; F81 10.88 3.84 19.26; F82 9.06 3.64 18.11; O83 10.35 2.32 16.16; H84 12.36 2.13 18.77; O85 9.88 0.10 14.52; C86 9.23 -0.34 15.49; C87 9.79 -1.58 16.22; F88 10.68 -2.23 15.49; F89 8.81 -2.42 16.59; F90 10.39 -1.16 17.36; C91 8.10 0.24 16.10; C92 7.53 1.42 15.68; C93 6.46 2.04 16.59; F94 5.25 1.56 16.35; F95 6.73 1.88 17.88; F96 6.44 3.39 16.35; O97 7.82 2.10 14.63; H98 7.72 -0.21 17.00"}, {"state": "Hhfac", "formula": "C₅H₂O₂F₆", "bonded_neighbours_Å": {"H1": "O14 1.01"}, "bader_charges_e": {"H1": 0.65, "O14": -1.16}}, {"state": "HCl", "formula": "HCl", "bonded_neighbours_Å": {"H1": "Cl2 1.28"}, "bader_charges_e": {"H1": 0.29, "Cl2": -0.29}}, {"state": "the surface without its Mg atom and 2 Cl", "formula": "Mg₂₃Cl₄₆", "bonded_neighbours_Å": {"Cl46": "Mg20 2.39, Mg17 2.39", "Cl63": "Mg23 2.30, Mg17 2.50", "Cl57": "Mg15 2.29, Mg20 2.50", "Mg17": "Cl46 2.39, Cl63 2.50, Cl49 2.51, Cl56 2.58, Cl44 2.59, Cl32 2.61", "Mg23": "Cl63 2.30, Cl62 2.34, Cl56 2.39, Cl54 2.40", "Mg15": "Cl57 2.29, Cl59 2.34, Cl47 2.39, Cl58 2.40", "Cl56": "Mg23 2.39, Mg14 2.50, Mg17 2.58", "Mg14": "Cl44 2.46, Cl31 2.47, Cl40 2.47, Cl56 2.50, Cl41 2.53, Cl54 2.54"}, "gap_eV": {"r²SCAN+rVV10": 5.61, "HSE06-D3(BJ)": 6.21}, "dipole_e_Å": 0.23, "positions_Å": "Mg14 6.40 6.47 11.41; Mg15 13.34 -0.01 13.90; Mg17 9.42 4.27 11.63; Mg23 6.79 4.21 13.86; Cl46 9.98 1.95 11.47; Cl56 6.86 4.01 11.48; Cl57 12.39 2.07 14.11; Cl63 9.07 4.16 14.10"}, {"state": "Mg(hfac)₂", "formula": "MgC₁₀H₂O₄F₁₂", "bonded_neighbours_Å": {"Mg1": "O28 1.94, O2 1.94, O14 1.95, O16 1.95"}, "bader_charges_e": {"Mg1": 1.77, "O2": -1.28, "O14": -1.28, "O16": -1.28, "O28": -1.28}, "homo_lumo_gap_eV": {"r²SCAN+rVV10": 3.47, "HSE06-D3(BJ)": 4.3}, "positions_Å": "Mg1 8.59 10.40 11.05; O2 7.68 10.80 9.38; C3 8.23 11.17 8.31; C4 7.23 11.41 7.16; F5 6.54 10.30 6.91; F6 6.37 12.37 7.51; F7 7.84 11.79 6.03; C8 9.59 11.36 8.08; C9 10.53 11.15 9.08; C10 12.02 11.38 8.76; F11 12.52 12.32 9.58; F12 12.71 10.25 8.95; F13 12.23 11.78 7.50; O14 10.32 10.79 10.27; H15 9.92 11.68 7.10; O16 8.04 11.34 12.66; C17 7.68 10.81 13.74; C18 7.31 11.83 14.83; F19 8.35 12.62 15.10; F20 6.30 12.60 14.41; F21 6.93 11.25 15.98; C22 7.58 9.45 14.03; C23 7.90 8.48 13.08; C24 7.78 7.00 13.46; F25 8.98 6.40 13.35; F26 6.94 6.38 12.62; F27 7.34 6.81 14.71; O28 8.30 8.67 11.90; H29 7.25 9.14 15.01"}, {"state": "MgCl₂", "formula": "MgCl₂", "bonded_neighbours_Å": {"Mg1": "Cl3 2.17, Cl2 2.17"}, "bader_charges_e": {"Mg1": 1.7, "Cl3": -0.85}}]}, "run_times": ["r²SCAN+rVV10 relaxation in our DFT code, with the learned potential PET-MAD choosing the steps, 11 runs (69 to 98 atoms): 32 to 106 s each on 16 vCPUs (AMD EPYC, Intel Xeon).", "r²SCAN+rVV10 single point in our DFT code, with a search for lower electronic states, 11 runs (69 to 98 atoms): 41 to 144 s each on 16 vCPUs (AMD EPYC, Intel Xeon).", "search for low forms with the learned potential PET-MAD and D3(BJ), 7 runs (69 to 98 atoms): 631 to 2,389 s each on 16 vCPUs (AMD EPYC, Intel Xeon).", "search for low forms with the learned potential PET-MAD and D3(BJ) (72 atoms): 711 s on 32 vCPUs (AMD EPYC).", "rev-vdW-DF2 single point in our DFT code, with a search for lower electronic states, 5 runs (69 to 98 atoms): 30 to 60 s each on 16 vCPUs (AMD EPYC, Intel Xeon).", "RPBE single point in our DFT code, with a search for lower electronic states, 5 runs (69 to 98 atoms): 20 to 71 s each on 16 vCPUs (AMD EPYC).", "HSE06-D3(BJ) single point in our DFT code, with a search for lower electronic states, 5 runs (69 to 98 atoms): 12 to 17 s each on one H200.", "ωB97M-V single point in our DFT code, with a search for lower electronic states, 5 runs (69 to 98 atoms): 26 to 44 s each on one H200.", "search for a molecule's low forms with the learned potential OrbMol-v2, 4 runs (2 to 29 atoms): 8 to 211 s each on 8 vCPUs (AMD EPYC).", "r²SCAN+rVV10 relaxation of a molecule in our DFT code, with the learned potential OrbMol-v2 choosing the steps, 4 runs (2 to 29 atoms): 13 to 76 s each on 16 vCPUs (AMD EPYC, Intel Xeon).", "r²SCAN+rVV10 single point of a molecule in our DFT code, with a search for lower electronic states, 2 runs (15 to 29 atoms): 29 to 115 s each on 16 vCPUs (AMD EPYC, Intel Xeon).", "rev-vdW-DF2 single point of a molecule in our DFT code, with a search for lower electronic states, 2 runs (15 to 29 atoms): 20 to 107 s each on 16 vCPUs (AMD EPYC, Intel Xeon).", "RPBE single point of a molecule in our DFT code, with a search for lower electronic states, 2 runs (15 to 29 atoms): 13 to 24 s each on 16 vCPUs (AMD EPYC).", "HSE06-D3(BJ) single point of a molecule in our DFT code, with a search for lower electronic states, 2 runs (15 to 29 atoms): 15 to 19 s each on one H200.", "ωB97M-V single point of a molecule in our DFT code, with a search for lower electronic states, 2 runs (15 to 29 atoms): 22 to 32 s each on one H200.", "r²SCAN+rVV10 single point of a molecule in our DFT code, with a search for lower electronic states, 2 runs (2 to 3 atoms): 36 to 37 s each on 8 vCPUs (AMD EPYC).", "rev-vdW-DF2 single point of a molecule in our DFT code, with a search for lower electronic states, 2 runs (2 to 3 atoms): 21 to 24 s each on 8 vCPUs (AMD EPYC).", "RPBE single point of a molecule in our DFT code, with a search for lower electronic states, 2 runs (2 to 3 atoms): 9 to 12 s each on 8 vCPUs (AMD EPYC).", "HSE06-D3(BJ) single point of a molecule in our DFT code, with a search for lower electronic states, 2 runs (2 to 3 atoms): 17 to 25 s each on 8 vCPUs (AMD EPYC).", "ωB97M-V single point of a molecule in our DFT code, with a search for lower electronic states, 2 runs (2 to 3 atoms): 52 to 60 s each on 8 vCPUs (AMD EPYC).", "r²SCAN+rVV10 single point of the bulk crystal in our DFT code, with a search for lower electronic states (3 atoms): 4 s on 16 vCPUs (AMD EPYC).", "rev-vdW-DF2 single point of the bulk crystal in our DFT code, with a search for lower electronic states (3 atoms): 4 s on 16 vCPUs (AMD EPYC).", "RPBE single point of the bulk crystal in our DFT code, with a search for lower electronic states (3 atoms): 4 s on 16 vCPUs (AMD EPYC).", "HSE06-D3(BJ) single point of the bulk crystal in our DFT code, with a search for lower electronic states (3 atoms): 69 s on 16 vCPUs (AMD EPYC).", "ωB97M-V single point of the bulk crystal in our DFT code, with a search for lower electronic states (3 atoms): 16 s on one H200."]}